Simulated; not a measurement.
{"series": "RhCl(PF3)* → Rh(PF3)* + Cl*, on the clean faces of conductors", "what_changes": "the face", "about": "These values are gathered from the members' own records, and the series may have further members that aren't given here. A pair of members is compared in the methods that have both. The methods disagree on it if two put it in opposite orders, each by more than any stated margin, and it's otherwise too close to tell if one is within that margin. Signs are counted likewise. A percentage is null where the mean size is within the margin. Agreement between methods doesn't show that they're right.", "quantities": [{"quantity": "the reaction's energy, in eV", "methods_and_checks": ["Plane-wave PAW DFT. rev-vdW-DF2 made the structures and vibrations, from starts that learned potentials proposed, and r²SCAN+rVV10, optB88-vdW and RPBE are single points on those structures. optB88-vdW is close kin to rev-vdW-DF2, so their agreement shows little, and RPBE has no dispersion, so it binds large fragments too weakly. A star marks what is adsorbed. Each fragment is alone in its cell on a clean face, where a film that grows is crowded and rough. Energies are electronic, with no zero-point energy unless they say so. Against 9 binding energies of H, O and small molecules on Ru, Rh and Ir, derived from measurements, the mean absolute error was 0.33 eV (29% of the mean size) in rev-vdW-DF2, 0.49 (43%) in r²SCAN+rVV10, 0.33 (29%) in optB88-vdW and 0.29 (25%) in RPBE. In rev-vdW-DF2, all of them were too strong. RPBE's error is mostly that of NH₃ and two alkanes, which it binds too weakly or not at all. In rev-vdW-DF2, 7 differences between them of over 0.2 eV (0.61 on average) were 25% off, and 100% had the right sign. So rev-vdW-DF2 missed our pass mark (0.2 eV and 25%, with differences under 50% off and 85% right in sign). Trends between faces are barely tested. No measured case had a halogen, a precursor or a large ligand, or was on Mo or a compound. In all 26 whole reactions that were checked against tabulated enthalpies (of metal halides, carbonyls and RuO₄), all four methods put the way from the gaseous precursor to the film too far uphill, by a mean 1.6 to 1.9 eV a molecule (47% to 57% of the mean size). Their spread doesn't show this error, and how it's shared among the steps is unknown."], "members": [{"member": "MnP-type RhSi(011)", "rev-vdW-DF2": -0.12, "r²SCAN+rVV10": -0.12, "optB88-vdW": -0.16, "RPBE": -0.36}, {"member": "Rh(100)", "note": "Rh(PF3)* has a ligand that touches its Rh only by another atom than the usual P, which is 3.16 Å away.", "rev-vdW-DF2": -0.22, "r²SCAN+rVV10": -0.42, "optB88-vdW": -0.16, "RPBE": 0.15}, {"member": "Rh(111)", "rev-vdW-DF2": 0.29, "r²SCAN+rVV10": 0.4, "optB88-vdW": 0.3, "RPBE": 0.17}, {"member": "Rh(211)", "rev-vdW-DF2": -0.19, "r²SCAN+rVV10": -0.18, "optB88-vdW": -0.18, "RPBE": -0.3}, {"member": "RhAl(110)", "rev-vdW-DF2": 0.16, "r²SCAN+rVV10": 0.15, "optB88-vdW": 0.15, "RPBE": 0.12}], "agreement": {"margin": 0.05, "all methods but RPBE": {"on_each_member's_sign": {"agree": 5, "disagree": 0}, "on_each_pair's_order": {"agree": 7, "disagree": 0, "too_close_to_tell": 3}}, "all methods": {"on_each_member's_sign": {"agree": 4, "disagree": 1}, "on_each_pair's_order": {"agree": 4, "disagree": 3, "too_close_to_tell": 3}}, "r²SCAN+rVV10 against rev-vdW-DF2": {"on_each_member's_sign": {"agree": 5, "disagree": 0}, "on_each_pair's_order": {"agree": 9, "disagree": 0, "too_close_to_tell": 1}, "mean_difference": -0.018, "mean_absolute_difference_as_percent_of_the_mean_size": 33.7, "mean_absolute_difference_in_changes_between_members_as_percent_of_their_mean_size": 46.7}, "optB88-vdW against rev-vdW-DF2": {"on_each_member's_sign": {"agree": 5, "disagree": 0}, "on_each_pair's_order": {"agree": 7, "disagree": 0, "too_close_to_tell": 3}, "mean_difference": 0.006, "mean_absolute_difference_as_percent_of_the_mean_size": 13.3, "mean_absolute_difference_in_changes_between_members_as_percent_of_their_mean_size": 16.1}, "RPBE against rev-vdW-DF2": {"on_each_member's_sign": {"agree": 4, "disagree": 1}, "on_each_pair's_order": {"agree": 4, "disagree": 2, "too_close_to_tell": 4}, "mean_difference": -0.028, "mean_absolute_difference_as_percent_of_the_mean_size": 89.8, "mean_absolute_difference_in_changes_between_members_as_percent_of_their_mean_size": 94.9}}}, {"quantity": "the barrier, as the rise from the reactants to the highest of them, the top and the products, in eV", "methods_and_checks": ["Plane-wave PAW DFT. rev-vdW-DF2 made the structures and vibrations, from starts that learned potentials proposed, and r²SCAN+rVV10, optB88-vdW and RPBE are single points on those structures. optB88-vdW is close kin to rev-vdW-DF2, so their agreement shows little, and RPBE has no dispersion, so it binds large fragments too weakly. A star marks what is adsorbed. Each fragment is alone in its cell on a clean face, where a film that grows is crowded and rough. Energies are electronic, with no zero-point energy unless they say so. Against 15 barriers of small molecules on Ru, Rh, Ir and NiAl, derived from measurements (three are those of functionals that match molecular beams, one of them RPBE), the mean absolute error was 0.41 eV (46% of the mean size) in rev-vdW-DF2, 0.50 (55%) in r²SCAN+rVV10, 0.35 (39%) in optB88-vdW and 0.16 (18%) in RPBE. On average rev-vdW-DF2 put the 7 from the gas 0.56 eV (77%) too low, the 5 splittings on the surface 0.29 eV (31%) too low and the 3 recombinations 0.28 eV (22%) too high. In rev-vdW-DF2, 29 differences between them of over 0.2 eV (0.87 on average) were 58% off, and 86% had the right sign. So rev-vdW-DF2 missed our pass mark (0.2 eV and 25%, with differences under 50% off and 85% right in sign). RPBE met it. Trends between faces are barely tested. No measured case had a halogen, a precursor or a large ligand, or was on Mo or a silicide. In all 26 whole reactions that were checked against tabulated enthalpies (of metal halides, carbonyls and RuO₄), all four methods put the way from the gaseous precursor to the film too far uphill, by a mean 1.6 to 1.9 eV a molecule (47% to 57% of the mean size). Their spread doesn't show this error, and how it's shared among the steps is unknown."], "members": [{"member": "MnP-type RhSi(011)", "rev-vdW-DF2": 0.34, "r²SCAN+rVV10": 0.43, "optB88-vdW": 0.3, "RPBE": 0.25}, {"member": "Rh(100)", "note": "Rh(PF3)* has a ligand that touches its Rh only by another atom than the usual P, which is 3.16 Å away.", "rev-vdW-DF2": 0.09, "r²SCAN+rVV10": 0.06, "optB88-vdW": 0.09, "RPBE": 0.15}, {"member": "Rh(111)", "rev-vdW-DF2": 0.38, "r²SCAN+rVV10": 0.4, "optB88-vdW": 0.39, "RPBE": 0.42}, {"member": "Rh(211)", "rev-vdW-DF2": 0.01, "r²SCAN+rVV10": 0.01, "optB88-vdW": 0.01, "RPBE": 0.01}, {"member": "RhAl(110)", "note": "On a rigid slab the saddle has no imaginary mode, so its lowest one is left out of the rates.", "rev-vdW-DF2": 0.35, "r²SCAN+rVV10": 0.4, "optB88-vdW": 0.32, "RPBE": 0.31}], "agreement": {"margin": 0.05, "all methods but RPBE": {"on_each_member's_sign": {"agree": 4, "disagree": 0, "too_close_to_tell": 1}, "on_each_pair's_order": {"agree": 6, "disagree": 0, "too_close_to_tell": 4}}, "all methods": {"on_each_member's_sign": {"agree": 4, "disagree": 0, "too_close_to_tell": 1}, "on_each_pair's_order": {"agree": 6, "disagree": 0, "too_close_to_tell": 4}}, "r²SCAN+rVV10 against rev-vdW-DF2": {"on_each_member's_sign": {"agree": 4, "disagree": 0, "too_close_to_tell": 1}, "on_each_pair's_order": {"agree": 6, "disagree": 0, "too_close_to_tell": 4}, "mean_difference": 0.026, "mean_absolute_difference_as_percent_of_the_mean_size": 16.2, "mean_absolute_difference_in_changes_between_members_as_percent_of_their_mean_size": 29.0}, "optB88-vdW against rev-vdW-DF2": {"on_each_member's_sign": {"agree": 4, "disagree": 0, "too_close_to_tell": 1}, "on_each_pair's_order": {"agree": 7, "disagree": 0, "too_close_to_tell": 3}, "mean_difference": -0.012, "mean_absolute_difference_as_percent_of_the_mean_size": 6.8, "mean_absolute_difference_in_changes_between_members_as_percent_of_their_mean_size": 13.0}, "RPBE against rev-vdW-DF2": {"on_each_member's_sign": {"agree": 4, "disagree": 0, "too_close_to_tell": 1}, "on_each_pair's_order": {"agree": 7, "disagree": 0, "too_close_to_tell": 3}, "mean_difference": -0.006, "mean_absolute_difference_as_percent_of_the_mean_size": 19.7, "mean_absolute_difference_in_changes_between_members_as_percent_of_their_mean_size": 38.0}}}]}